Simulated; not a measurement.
{"formula": "AgAu6Zn2", "space_group": "C2/m", "property": "Bader charges", "method": {"name": "r²SCAN, with Bader's analysis of the density", "program": "our DFT code", "known_error": "In our tests on over 100 crystals, our DFT code's and VASP's mean charges of an element differed by 0.01 e in the median, and by about 0.3 e at most, in perchlorates, where our DFT code's match a calculation with all the electrons."}, "notes": ["Sites are numbered by element in the order of the structure's list, and are given only where an element's atoms differ by 0.05 e or more.", "A Bader charge is not an oxidation state: in a salt it's usually smaller, and in an alloy it also counts how the atoms share the space.", "Our own script averages the atoms' charges, and gives any maximum of the density on a bond between two like atoms of a non-metal or metalloid to those atoms.", "Electrons between the atoms, as in an electride, count as an atom's unless the density has a maximum there.", "The values leave out spin–orbit coupling."], "values": {"mean_charges_e": {"Ag": 0.17, "Au": -0.25, "Zn": 0.67}, "charges_of_unlike_sites_e": {"Au1": -0.21, "Au2": -0.3, "Au3": -0.23}, "mean_basin_volumes_Å3": {"Ag": 15.7, "Au": 18.7, "Zn": 11.7}}, "structure": {"cell": {"a": 9.022, "b": 4.27, "c": 8.435, "beta": 111.65}, "sites": [["Ag", "2a", 0, 0, 0], ["Au", "4i", 0.0122, 0, 0.6735], ["Au", "4i", 0.3444, 0, 0.0945], ["Au", "4i", 0.3252, 0, 0.4357], ["Zn", "4i", 0.3322, 0, 0.7644]], "relaxed_in": "r²SCAN", "starting_structure": "a calculated one from the Alexandria database"}, "ground_state": {"method": "r²SCAN", "program": "our DFT code", "energy_above_hull_meV_per_atom": 26, "magnetic_order": "none"}, "run_times": {"this_property": ["Our DFT code, r²SCAN single point with Bader charges (9 atoms, 648 k-points): 16 s on 16 vCPUs (AMD EPYC)."]}}